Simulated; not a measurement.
{"formula": "RbTlPuCl6", "space_group": "P-31c", "property": "refractive index and optical absorption", "method": {"name": "r²SCAN+rVV10 by independent particles, moved to HSE06's gap, without excitons, local fields, phonons or spin–orbit coupling", "program": "dft", "known_error": "We have no test on magnets, and in our tests on 54 other crystals with direct gaps over 1.2 eV, it missed the refractive index measured below the gap by 3% on average."}, "notes": ["Spin–orbit coupling, which is left out, splits a partly filled f shell, and may change the gap and this spectrum markedly.", "The onsets share the error of HSE06's gap. We have no test on such magnets, and in our tests on four magnetic dioxides of actinides HSE06 missed the measured gap by 0.3 eV on average.", "Coordinates of k are in the reciprocal axes of the conventional cell.", "The remaining notes are on the crystal's structure and ground state.", "A partly filled 5f shell has several states in r²SCAN, and a calculation can end in one that is up to 0.1 eV per atom above the lowest, with another gap and another ranking of the magnetic orders.", "r²SCAN puts the filled 5f levels of plutonium too high and the empty ones too low, so the real gap may be much wider than r²SCAN's, as it was by 1.5 to 2 eV in our tests of three dioxides.", "With spin–orbit coupling a gap in r²SCAN+rVV10 is usually too narrow, so it needn't be nearer the real one than the gap without.", "r²SCAN+rVV10 can choose the wrong magnetic order, or give one to a crystal that really has none."], "caution": "Some of these results are doubtful; see the notes after them.", "values": {"refractive_index_at_long_wavelengths": 1.81, "electronic_permittivity": 3.26, "refractive_index_at_589_nm": 1.9, "refractive_index_at_589_nm_by_polarisation": {"across c": 1.92, "along c": 1.85}, "birefringence_at_long_wavelengths": 0.069, "birefringence_at_589_nm": 0.1, "abbe_number": null, "onset_of_direct_absorption_at_1_per_μm_eV": 2.31, "onset_above_band_gap_eV": 0.12, "onset_of_direct_absorption_at_10_per_μm_eV": 4.21, "direct_absorption_at_589_nm_per_μm": 0, "efficiency_of_an_ideal_solar_cell_0.5_μm_thick_by_direct_absorption_percent": 14.3}, "structure": {"cell": {"a": 7.923, "c": 11.109}, "sites": [["Rb", "2c", "1/3", "2/3", 0.25], ["Tl", "2b", 0, 0, 0], ["Pu", "2d", "2/3", "1/3", 0.25], ["Cl", "12i", 0.0639, 0.3903, 0.6197]], "relaxed_in": "r²SCAN+rVV10", "starting_structure": "a calculated one from the Alexandria database"}, "ground_state": {"method": "r²SCAN+rVV10", "program": "dft", "energy_above_hull_meV_per_atom": 48, "magnetic_order": "ferromagnetic", "kind_of_order_is_decided_in_this_method": false}, "notes_on_the_results": {"notes": ["Every transition is moved up by 1.14 eV, which makes the least direct gap 2.27 eV, as in HSE06. The band gap in HSE06 is 2.20 eV, and without a phonon or the flip of a spin nothing is absorbed between the two.", "The transition across r²SCAN+rVV10's least direct gap, at a point near k = (0.26, 0.15, 0.04), is forbidden or nearly so: its Kane energy 2|p|²/m is under 0.01 eV. No transition at that point up to 3.0 eV higher has a mean Kane energy of 1 eV.", "Some polarisation reaches 1 per μm at 2.28 eV, and at 2.57 eV all of them do, a spread of 0.29 eV. By axis, it is first reached at 2.31 eV across c and 2.33 eV along c.", "Up to 9 eV, the mean ε₂, smoothed by 0.1 eV, has 6 peaks, of which the lowest in energy and the most prominent are 0.46 at 2.7 eV, 1.6 at 5.7 eV, 3.1 at 7.1 eV and 3.2 at 8.1 eV.", "The mean index rises by 0.0945 from 656 to 486 nm, for an Abbe number of 9.5, which doesn't count, since the crystal absorbs at or near those wavelengths.", "Sunlight (AM1.5G) offers 10.7 mA/cm² above the band gap of 2.20 eV, of which a film 500 nm thick on a mirror, with no reflection at its front, absorbs 8.2 by direct transitions. With only the radiative loss of a perfect absorber with that gap, a film's efficiency would be 14.3%. That is as uncertain as the absorption near the edge.", "The shift exceeds the gap that it corrects, so the strength of the absorption near the edge is uncertain. Where that absorption is strong, the index is uncertain too, even at long wavelengths. In a magnet one shift for all transitions is crude, and those within an ion's own shell, which colour many such crystals, are missing. Its magnetic order, with its orbitals, has less symmetry than the given structure, and so adds to any difference between polarisations. Domains, or warmth, would average that part out. With Tl and Pu, spin–orbit coupling could lower the edge by anything from almost nothing to about 1.2 eV, and no value from this spectrum is corrected for that. If p, d or f levels of Tl and Pu form a band edge, spin–orbit coupling mixes them, which can brighten a weak or forbidden transition, though not one that parity forbids, and can shrink the spread between polarisations. r²SCAN+rVV10 misplaces the f levels of Pu, so the transitions from or to them are unreliable.", "The order of its spins splits polarisations that the given structure makes alike, so the spread of the onsets is unsure, and the birefringence may owe something to that order.", "The remaining notes are on the crystal's structure and ground state.", "The ground state's moments on plutonium are the spins alone, without the orbital moments that spin–orbit coupling brings. The real moments on plutonium, and their order, may be quite different, or they may vanish.", "The magnetic order is undecided, since the lowest states are too close to rank with confidence.", "The gap depends on the order: in r²SCAN+rVV10 and on the same k-points, another state, with opposed spins and no net moment, has a gap that is 0.10 eV wider.", "A distortion to a lower symmetry strains the crystal by up to 1.2% and shifts atoms by up to 0.03 Å, which is averaged out in the structure that is given."]}, "run_times": {"this_property": ["HSE06 single point with band energies, 2 runs (18 atoms, 18 k-points, bands at 9 k-points, spin-polarised): 9.5 to 12 min each on 32 vCPUs (Intel Xeon).", "PBEsol+U single point, 2 runs (18 atoms, 8 k-points, spin-polarised): 39 to 65 s each on 4 vCPUs (Intel Xeon).", "PBEsol+U search for the lowest filling of the orbitals (18 atoms, 8 k-points, spin-polarised, light settings): 7.8 min on 4 vCPUs (Intel Xeon).", "r²SCAN+rVV10 single point with independent-particle optics, 2 runs (18 atoms, 60 k-points, spin-polarised): 2.5 min (1 k-point for the optics, 54 empty bands) and 16 min (128 empty bands, k·p interpolation between the k-points) on 16 vCPUs (Intel Xeon).", "Together these used 17 vCPU-hours."]}}